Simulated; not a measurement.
{"formula": "CsVO2(SeO3)", "space_group": "P2_1", "property": "surface energy and band edges", "of": {"face": "(0 1 0)", "terminations": ["O, with O at 0.76 Å and Se at 1.23 Å beneath it as cut", "O, with O at 0.77 Å and CsSe at 0.98 Å beneath it as cut"]}, "method": {"name": "r²SCAN on a slab", "program": "dft"}, "notes": ["The cut isn't flat, but goes round some atoms.", "The cut breaks 12.0 Cs–O (3.05 to 3.76 Å) and 2.7 Se–O (1.70 to 1.73 Å) bonds per nm², for the two new faces together.", "The slab's two sides differ, so its energy and stress are their means, and any pair of numbers is in the order of the terminations.", "The slab is bare and stoichiometric. A learned potential (PET-OMat) chose its cut and starting positions, from which r²SCAN relaxed it, with its middle held.", "The remaining notes are on the crystal's structure and ground state.", "In a chromate or an alkali metal's vanadate, the gap in r²SCAN can be too wide, as four were by 15 to 23% in our tests."], "caution": "Some of these results are doubtful; see the notes after them.", "values": {"mean_surface_energy_J_per_m2": null, "ionisation_energy_eV": null, "electron_affinity_eV": null}, "structure": {"cell": {"a": 7.916, "b": 7.909, "c": 9.495, "beta": 92.67}, "sites": [["Cs", "2a", 0.0924, 0, 0.1338], ["Cs", "2a", 0.3779, 0.2345, 0.6089], ["V", "2a", 0.0802, 0.5425, 0.2691], ["V", "2a", 0.4291, 0.6758, 0.7643], ["Se", "2a", 0.1191, 0.7435, 0.5533], ["Se", "2a", 0.3823, 0.4643, 0.0715], ["O", "2a", 0.0043, 0.1035, 0.5428], ["O", "2a", 0.0282, 0.3092, 0.334], ["O", "2a", 0.0668, 0.1341, 0.8275], ["O", "2a", 0.1872, 0.4048, 0.1267], ["O", "2a", 0.2233, 0.5982, 0.6616], ["O", "2a", 0.2422, 0.6715, 0.2896], ["O", "2a", 0.3301, 0.5034, 0.9002], ["O", "2a", 0.4189, 0.8626, 0.6876], ["O", "2a", 0.4224, 0.0715, 0.3083], ["O", "2a", 0.4727, 0.2658, 0.0587]], "relaxed_in": "r²SCAN", "starting_structure": "a calculated one from the Materials Project", "slab": {"atoms": 64, "thickness_A": 15.8, "surface_cell": {"a": 7.92, "b": 9.5, "gamma": 87.3}}}, "ground_state": {"method": "r²SCAN", "program": "dft", "energy_above_hull_meV_per_atom": 0, "magnetic_order": "none"}, "notes_on_the_results": {"notes": ["More than 3.5 Å below the face, neighbouring atoms move 0.5 Å against each other as the slab relaxes, so it may no longer be a piece of this crystal. So its figures are unreliable, and none is given as a value."], "on_the_method": {"known_error": "None applies, since it gives no value."}}, "run_times": {"this_property": ["The learned potential PET-OMat, first guess at the structure, which DFT may not use (32 atoms): 10 s on 4 vCPUs (AMD EPYC).", "The learned potential PET-OMat, screening and relaxations of candidate slabs, 3 runs (at most 128 atoms): from 6.6 min (1 face) to 31 min (15 faces) on 16 vCPUs (AMD EPYC), summing to 44 min.", "r²SCAN relaxation in a fixed cell, 9 runs (cell with vacuum): from 67 s (64 atoms, 6 k-points, 7 steps) to 4.1 min (64 atoms, 6 k-points, 22 steps) on 16 vCPUs (Intel Xeon), summing to 20 min.", "r²SCAN single point, 21 runs: from 12 s (32 atoms, 3×3×3 k-mesh) to 12 min (96 atoms, 42 k-points, cell with vacuum) on 16 vCPUs (Intel Xeon), summing to 39 min.", "r²SCAN single point with band energies, 4 runs (96 atoms, 9 k-points, cell with vacuum): from 2.0 min (bands at 16 k-points) to 3.9 min (bands at 17 k-points) on 16 vCPUs (Intel Xeon), summing to 12 min.", "r²SCAN single point with band energies, 2 runs (32 atoms, bands at 1 k-point): 21 s (8 k-points) and 28 s (12 k-points) on 4 vCPUs (Intel Xeon).", "HSE06 single point with band energies (32 atoms, 8 k-points, bands at 2 k-points): 40 s on 16 vCPUs (Intel Xeon).", "HSE06 single point, 4 runs (64 atoms, 4 k-points, cell with vacuum): 2.2 to 3.4 min each on 16 vCPUs (Intel Xeon), summing to 11 min.", "Together these used 34 vCPU-hours.", "These runs were for 6 cuts of its faces together."]}}